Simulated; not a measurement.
{"formula": "PtAgAu6", "space_group": "P4/mmm", "property": "plasma frequency and Fermi velocity", "method": {"name": "r²SCAN", "program": "The DFT code and BoltzTraP2 26.3.1", "known_error": "In our tests on 28 metals, its plasma frequencies missed the measured ones by 13% in the median and were mostly too high, most of all in the magnets Fe and FeSn, at 1.7 and 2.6 times the measured."}, "notes": ["BoltzTraP2 interpolated the bands from 360 irreducible k-points. The sums over the Fermi surface are at 300 K, without spin–orbit coupling. The plasma frequency is Drude's, unscreened. All electrons are taken to have one mean free path λ, which isn't calculated. Correlations that make electrons heavier are left out."], "structure": {"cell": {"a": 5.758, "c": 4.142}, "sites": [["Pt", "1a", 0, 0, 0], ["Ag", "1c", 0.5, 0.5, 0], ["Au", "2f", 0, 0.5, 0], ["Au", "4k", 0.2486, 0.2486, 0.5]], "relaxed_in": "r²SCAN", "starting_structure": "a calculated one from the Alexandria database"}, "values": {"plasma_frequency_eV": 6.36, "rms_fermi_velocity_1e5_m_per_s": 10.1, "resistivity_times_mean_free_path_1e-16_ohm_m2": 13.6, "lowest_plasma_frequency_eV": 5.82, "highest_plasma_frequency_eV": 6.62, "resistivity_times_mean_free_path_along_best_axis_1e-16_ohm_m2": 12.7, "resistivity_times_mean_free_path_along_worst_axis_1e-16_ohm_m2": 15.8}, "ground_state": {"method": "r²SCAN", "program": "dft", "energy_above_hull_meV_per_atom": 10, "magnetic_order": "none"}, "notes_on_the_results": {"notes": ["The plasma frequency is 6.62 eV in the ab plane and 5.82 along c, with a root mean square of 6.36. On their own k-mesh, these sums have 0.26 states per eV and atom at the Fermi level.", "The resistivity times λ is 12.7 × 10⁻¹⁶ Ω m² in the ab plane and 15.8 along c, with a harmonic mean of 13.6."]}, "run_times": {"this_property": ["r²SCAN single point with band energies, 2 runs (8 atoms, 300 k-points): 17 s (bands at 64 k-points) and 23 s (bands at 150 k-points) on 4 vCPUs (AMD EPYC).", "r²SCAN single point with band energies, 3 runs (8 atoms, 300 k-points): from 13 s (bands at 360 k-points) to 18 s (bands at 320 k-points) on 16 vCPUs (AMD EPYC), summing to 48 s.", "BoltzTraP2, band interpolation and Boltzmann transport, 3 runs (8 atoms): from 17 s (5 bands, 64 irreducible k-points) to 30 s (7 bands, 150 irreducible k-points) on 4 vCPUs (Intel Xeon), summing to 72 s.", "Together these used 20 vCPU-minutes."]}}